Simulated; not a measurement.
{"formula": "CuZn(SO4)2", "space_group": "P2_1/c", "property": "magnetic ground state among collinear orders", "method": {"name": "r²SCAN+U (U = 3 eV on Cu)", "program": "dft", "known_error": "It can choose the wrong order, or give one to a crystal that really has none, and on three antiferromagnets of divalent Cu in our tests, r²SCAN with a U made the strongest coupling 1.3 to 1.9 times the measured one. Its competing phases and elements may have used one too. Put on one zero, their energies agreed within 0.13 meV per atom in nine of ten, but about one magnetic run in fifty ended in another state."}, "notes": ["The moments are spins alone, and a site's is that within a sphere whose radius is about 0.4 of its atom's shortest bond.", "A label such as O2 counts that element's sites, in the structure's order.", "In our tests on ten oxides and oxychlorides of divalent Cu, the gap in r²SCAN with a U missed measured ones by 0.4 eV on average, and was from 1.0 too narrow to 0.4 too wide."], "caution": "Some of these results are doubtful; see the notes after them.", "structure": {"cell": {"a": 4.83, "b": 8.475, "c": 7.956, "beta": 122.32}, "sites": [["Cu", "2a", 0, 0, 0], ["Zn", "2d", 0.5, 0, 0.5], ["S", "4e", 0.1894, 0.1822, 0.7275], ["O", "4e", 0.1226, 0.6357, 0.9492], ["O", "4e", 0.1855, 0.1392, 0.2407], ["O", "4e", 0.2373, 0.1223, 0.915], ["O", "4e", 0.4684, 0.1319, 0.7144]], "relaxed_in": "r²SCAN+U (U = 3 eV on Cu)", "starting_structure": "a guess, made by putting other elements into another crystal's structure, and relaxing or resizing it with learned potentials"}, "values": {"magnetic_order": "antiferromagnetic", "kind_of_order_is_decided_in_this_method": true, "net_moment_μB_per_formula_unit": 0.0, "site_moments_μB": {"Cu": [0.75, -0.75], "O2": [0.04, -0.04]}, "list_of_orders": [{"order": "the ground state's order (spins opposed in none of the Cu–Cu pairs at 4.83 Å, all at 5.81 Å and none at 6.75 Å)", "energy_meV_per_magnetic_atom": -6.6}, {"order": "spins opposed in all of the Cu–Cu pairs at 4.83 Å, all at 5.81 Å and all at 6.75 Å", "energy_meV_per_magnetic_atom": -6.5}, {"order": "spins opposed in none of the Cu–Cu pairs at 4.83 Å, half at 5.81 Å and all at 6.75 Å", "energy_meV_per_magnetic_atom": -3.4}, {"order": "spins opposed in none of the Cu–Cu pairs at 4.83 Å, half at 5.81 Å and none at 6.75 Å", "energy_meV_per_magnetic_atom": -3.4}, {"order": "parallel spins", "energy_meV_per_magnetic_atom": 0}]}, "ground_state": {"method": "r²SCAN+U", "program": "dft", "energy_above_hull_meV_per_atom": 0}, "notes_on_the_results": {"notes": ["By their coarse meshes of k-points, the list's energies can be several meV off.", "Spins are parallel out to 4.83 Å, and opposed in all of the Cu–Cu pairs at 5.81 Å and in all at 6.05 Å. The spins form alternating (010) layers, 4.2 Å apart.", "This is the lowest state found from nine collinear starts. The list's distances and energies, per Cu, are from rougher runs with fewer k-points, on the structure relaxed from parallel spins. With the full k-points, and relaxed only where that promised a gain, this state lies 6.6 meV per Cu below parallel spins. Relaxing this order promised next to no gain, so its structure is the one to which the parallel start relaxed. The list leaves out further states, from −3.3 up.", "The electrons with a U may settle in several states, and this is the lowest that a search found in this cell."]}}